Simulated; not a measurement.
{"formula": "CoAs3", "space_group": "Im-3", "property": "refractive index and optical absorption", "method": {"name": "r²SCAN by independent particles, moved to HSE06's gap, without excitons, local fields, phonons or spin–orbit coupling", "program": "dft"}, "notes": ["The onsets share the error of HSE06's gap. In our tests on eight compounds of Cr, Fe, Co or Ni without moments, HSE06's gap was always wider than the measured one, by 0.5 to 2.3 eV, about as much as it lay above plain r²SCAN's."], "caution": "Some of these results are doubtful; see the notes after them.", "values": {"refractive_index_at_long_wavelengths": 4.37, "electronic_permittivity": 19.1, "refractive_index_at_589_nm": 5.51, "abbe_number": null, "onset_of_direct_absorption_at_1_per_μm_eV": 0.71, "onset_above_band_gap_eV": 0.1, "onset_of_direct_absorption_at_10_per_μm_eV": 2.02, "direct_absorption_at_589_nm_per_μm": 17, "efficiency_of_an_ideal_solar_cell_0.5_μm_thick_by_direct_absorption_percent": 17.5}, "measured": ["The measured electronic permittivity is 26.25 (quoted by Veithen and Ghosez, arXiv:cond-mat/0406418, 2004).", "Measured: electronic permittivity 26.25."], "structure": {"cell": {"a": 8.2}, "sites": [["Co", "8c", 0.25, 0.25, 0.25], ["As", "24g", 0, 0.1507, 0.3417]], "relaxed_in": "r²SCAN", "starting_structure": "a measured one from the Crystallography Open Database"}, "ground_state": {"method": "r²SCAN", "program": "dft", "energy_above_hull_meV_per_atom": 0, "magnetic_order": "none"}, "notes_on_the_results": {"notes": ["The shift to HSE06's gap, of 0.48 eV, is probably set by d or f levels. It would then be false for the other transitions, and this spectrum far from the real one.", "Every transition is moved up by 0.48 eV, which makes the least direct gap 0.66 eV, as in HSE06. The band gap in HSE06 is 0.61 eV, and without phonons nothing is absorbed between the two.", "The transition across r²SCAN's least direct gap, at Γ, is allowed: its Kane energy 2|p|²/m is 3.29 eV, as a mean over polarisations. That is summed over the 3 transitions within about 0.03 eV of the lowest.", "Up to 8 eV, the mean ε₂, smoothed, has a peak of 32 at 3.3 eV.", "Light of 589 nm lies above the direct gap, so the index there is the real part of a complex one, which we haven't tested and which can change fast with the wavelength. The index rises by 0.4900 from 656 to 486 nm, for an Abbe number of 9.2, which doesn't count, since the crystal absorbs at or near those wavelengths.", "Sunlight (AM1.5G) offers 61.9 mA/cm² above the band gap of 0.61 eV, of which a film 500 nm thick on a mirror, with no reflection at its front, absorbs 56.4. With only the radiative loss of a perfect absorber with that gap, a film's efficiency would be 17.5%. That is as uncertain as the absorption near the edge.", "The shift exceeds the gap that it corrects, so the strength of the absorption near the edge is uncertain.", "If this gap lies between the filled and the empty d levels of Co, HSE06 may overstate it, since in pyrite it sets such levels over 1 eV farther apart than GW does (Zhang and Jiang, 2021, Front. Chem. 9, 747972). The onsets would then be too high, and the index too low.", "The remaining notes are on the crystal's structure and ground state.", "In r²SCAN, a gap as narrow as this crystal's is often half the real one, or less."], "on_the_method": {"known_error": "In our test on pyrite, in which so large a shift was set by d levels, this method put the edge of absorption over 1 eV too high."}}, "run_times": {"this_property": ["HSE06 single point with band energies, 2 runs (16 atoms, 4×4×4 k-mesh): 57 s (bands at 1 k-point) and 60 s (bands at 2 k-points) on 16 vCPUs (AMD EPYC).", "r²SCAN single point with independent-particle optics, 2 runs (16 atoms, 5×5×5 k-mesh): 16 s (1 k-point for the optics, 40 empty bands) and 6.0 min (76 empty bands) on 4 vCPUs (AMD EPYC).", "Together these used 56 vCPU-minutes."]}}